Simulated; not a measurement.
{"formula": "BaPuV2O8", "space_group": "C2/m", "property": "magnetic ground state among collinear orders", "method": {"name": "r²SCAN+U (U = 1 eV on Pu and 1 eV on V)", "program": "dft", "known_error": "Our tests don't give its error for the magnetic order of a compound of Np or Pu, and it can choose the wrong order, or give one to a crystal that really has none."}, "notes": ["The moments are spins alone, and a site's is that within a sphere whose radius is about 0.4 of its atom's shortest bond.", "The values with spin–orbit coupling rest on a further run, with no atom moved and the spins started along c. All the others leave it out. A small change in an actinide's spin doesn't show that the coupling matters little.", "The moments on plutonium are the spins alone, without the orbital moment, which opposes the spin and is usually as large or larger. The real moments on plutonium, and their order, may be quite different, or they may vanish."], "caution": "Some of these results are doubtful; see the notes after them.", "structure": {"cell": {"a": 8.777, "b": 5.782, "c": 8.102, "beta": 92.48}, "sites": [["Ba", "2a", 0, 0, 0], ["Pu", "2c", 0, 0, 0.5], ["V", "4i", 0.378, 0, 0.7302], ["O", "4i", 0.2443, 0, 0.5707], ["O", "4i", 0.3045, 0, 0.9149], ["O", "8j", -0.0144, 0.249, 0.7115]], "relaxed_in": "r²SCAN+U (U = 1 eV on Pu and 1 eV on V)", "starting_structure": "a calculated one from the Open Quantum Materials Database"}, "values": {"magnetic_order": "ferromagnetic", "kind_of_order_is_decided_in_this_method": false, "net_moment_μB_per_formula_unit": 4.0, "magnetisation_T": 0.23, "site_moments_μB": {"Pu": 3.51}, "with_spin_orbit": {"sizes_of_spin_moments_μB": {"Pu": 3.35}, "net_spin_moment_μB_per_formula_unit": 3.84}, "without_it_on_the_same_k_points": {"sizes_of_spin_moments_μB": {"Pu": 3.51}, "net_spin_moment_μB_per_formula_unit": 4.0}, "list_of_orders": [{"order": "spins opposed in half of the Pu–Pu pairs at 5.25 Å and all at 8.10 Å", "energy_meV_per_magnetic_atom": -0.2}, {"order": "spins opposed in half of the Pu–Pu pairs at 5.25 Å and none at 8.10 Å", "energy_meV_per_magnetic_atom": -0.2}, {"order": "parallel spins", "energy_meV_per_magnetic_atom": 0}, {"order": "spins opposed in none of the Pu–Pu pairs at 5.25 Å and all at 8.10 Å", "energy_meV_per_magnetic_atom": 0.0}, {"order": "spins opposed in all of the Pu–Pu pairs at 5.25 Å and none at 8.10 Å", "energy_meV_per_magnetic_atom": 0.2}]}, "ground_state": {"method": "r²SCAN+U", "program": "dft", "energy_above_hull_meV_per_atom": 26}, "notes_on_the_results": {"notes": ["By their coarse meshes of k-points, the list's energies can be several meV off.", "The lowest orders that were compared lie within 1 meV per magnetic atom of each other, so in this method the crystal would order only below about 10 K, if at all, unless other pairs of spins couple more strongly.", "The magnetic order is undecided, since the lowest states are too close to rank with confidence. One of them has opposed spins and no net moment, and the values are for another.", "No state is clearly lower than this one, of those found from six collinear starts. The list's distances and energies, per Pu, are from rougher runs with fewer k-points, on the structure relaxed from parallel spins. With the full k-points, and relaxed only where that promised a gain, the best other state lies 0.2 meV per Pu lower. That is so slight that parallel spins are shown by convention. The gap depends on the order: in r²SCAN+U and on the same k-points, another state, with opposed spins and no net moment, has a gap that is 0.06 eV wider. The list leaves out further states, from +0.2 up.", "The electrons with a U may settle in several states, and this is the lowest that a search found in this cell."]}}